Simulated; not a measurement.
{"conductor": "Ir (fcc)", "boundary": "Σ7 (321)[-111] symmetric tilt boundary", "disorientation_deg": 38.2, "guest": "N", "series": ["The resistance that guests add to the Σ7 (321)[-111] symmetric tilt boundary of Ir (fcc)", "The resistance that N adds to conductors' grain boundaries"], "method": "Landauer transmission at zero bias between two semi-infinite perfect crystals, from plane-wave PAW DFT in our DFT code, in r²SCAN, PBEsol, LAK (the meta-GGA of Lebeda, Aschebrock and Kümmel) and PBEsol+SOC (with spin–orbit coupling), all on one structure. The junction's potential comes from a slab of 95 atoms, with about 15 Å or more of each crystal, k-points that span 38 Å or more, a Gaussian smearing of 0.1 eV and no search for lower electronic states. Each crystal's potential comes from a bulk run of its own. The plane waves fade out smoothly around 570 eV in r²SCAN, 480 eV in PBEsol, 570 eV in LAK and 480 eV in PBEsol+SOC. The conductance per area, G, is averaged over the electrons' energies at 300 K, with the atoms at rest, and is summed over 515 inequivalent k-points in r²SCAN, which the program refined. With G₁ and G₂ the perfect crystals' ballistic conductances, the specific resistance is 1/G − (1/G₁ + 1/G₂)/2, a formula that takes the arriving electrons' directions to be randomised. 1 fΩ m² is 10⁻¹⁵ Ω m². Those sizes and methods are of the cell with 3.62 guests per nm². The clean boundary has the same cutoffs, in its own repeat.", "structure_found_by": "The clean boundary is flat, ordered and at 0 K. 1,725 trials on interatomic potentials, ranked by the learned potential PET-MAD, proposed its forms. r²SCAN relaxed the best in a periodic bicrystal, whose boundaries are about 13 Å apart, and this is the lowest that ended soundly, or the simplest that ties with it. It was then set between two perfect crystals at r²SCAN's lattice, which were held at the offset of that bicrystal's grains, and r²SCAN relaxed the 19 Å between them again, in a slab with about 7 Å or more of each. At 1.21 guests per nm², a learned potential proposed the guest's sites, r²SCAN relaxed 7 of them, and the lowest sound one was taken. Each denser cell starts from that site in a smaller repeat, with no new search, so it needn't be the lowest form at its coverage, and whether it would form wasn't calculated. Every cell was relaxed as a bicrystal with guests at one of its two boundaries, whose grains could part and slide, and then between perfect crystals as the clean one was. The guests are an ordered array, and not a random one. The dilute guest had no moment over 0.1 μB, so no cell has spin.", "tests": "On 15 ordered grain boundaries in 11 conductors, 25 Å of each crystal in the slab changed the resistance by at most 0.5%. Relaxing a region about 10 Å thicker around each of those boundaries changed its resistance by at most 2%. As a second code, SIESTA with TBtrans repeated 200 of our smaller ordered boundaries in PBEsol, on the same structures and by the same formula. Of those, 95 had a guest, and 183 were drawn at random. It gave no result on 2 more. Our DFT code's whole resistance differed from SIESTA's by a median 1.3%, and by at most 20%. In seven null tests, in which the guest was the host's own atom in a shaken supercell, the resistance came within 1.5% of the clean boundary's, and our margin for a real change is twice that. Without the refined run, what the guests add in the main method moved by a median 0.2% of the clean boundary's resistance, and by at most 3%, in 51 cells of 19 cases. A null test at copper's coherent twin was then 3.6% off, so without that run the margin is 7% at a boundary that reflects under a tenth.", "lab_check": "We found no usable measurement of what a known amount of an impurity adds to a boundary's resistance. On elemental metals' clean boundaries this method missed its lab check, as in earlier studies, since real polycrystals resisted up to several times as much.", "the_dilute_site": {"about": "In r²SCAN, PBEsol and RPBE, on r²SCAN's structures, scaled to each method's lattice, at a fixed length and at 0 K. A negative energy favours the boundary over the guest's lowest site in the bulk. In 20 tests, twice the area moved such an energy by about 0.04 eV on average (3 to 6% of the mean size), and by 0.2 eV at most. The lab check above isn't of these energies.", "sort": "an added atom", "distance_from_the_boundary's_plane_A": 0.47, "segregation_energy_eV": {"r²SCAN": -1.08, "PBEsol": -1.25, "RPBE": -1.0}}, "by_coverage": [{"guests_per_nm2": 1.21, "guests'_spacing_along_their_rows_and_between_those_A": [8.6, 9.6], "doubts": ["Some of these results are doubtful; see the notes after them."], "results": {"r²SCAN": {"specific_resistance_fOhm_m2": 0.724, "conductance_per_fOhm_m2": 0.8172, "perfect_crystal's_ballistic_conductance_per_fOhm_m2": 2.0, "percent_of_channels_reflected": 59.2, "program's_estimate_of_the_k_sum's_error_in_the_conductance_percent": 0.9}, "PBEsol": {"specific_resistance_fOhm_m2": 0.698, "conductance_per_fOhm_m2": 0.8384, "perfect_crystal's_ballistic_conductance_per_fOhm_m2": 2.02, "percent_of_channels_reflected": 58.5, "program's_estimate_of_the_k_sum's_error_in_the_conductance_percent": 0.9}, "LAK": {"specific_resistance_fOhm_m2": 0.775, "conductance_per_fOhm_m2": 0.7799, "perfect_crystal's_ballistic_conductance_per_fOhm_m2": 1.97, "percent_of_channels_reflected": 60.4, "program's_estimate_of_the_k_sum's_error_in_the_conductance_percent": 1.0}, "PBEsol+SOC": {"specific_resistance_fOhm_m2": 0.723, "conductance_per_fOhm_m2": 0.8026, "perfect_crystal's_ballistic_conductance_per_fOhm_m2": 1.91, "percent_of_channels_reflected": 58.0, "program's_estimate_of_the_k_sum's_error_in_the_conductance_percent": 0.9}}, "clean_boundary's_specific_resistance_fOhm_m2": {"r²SCAN": 0.755, "PBEsol": 0.724, "LAK": 0.816, "PBEsol+SOC": 0.743}, "added_resistance_fOhm_m2": {"r²SCAN": -0.031, "PBEsol": -0.026, "LAK": -0.042, "PBEsol+SOC": -0.02}, "added_as_percent_of_the_clean": {"r²SCAN": -4, "PBEsol": -4, "LAK": -5, "PBEsol+SOC": -3}, "agreement": "The change is within our margin of 3% in some of the methods.", "in_r²SCAN": {"guest's_neighbours_within_1.25_times_its_shortest_bonds_A": {"Ir": [1.99, 2.01, 2.02, 2.04, 2.18]}, "widening_over_the_clean_boundary_A": 0.08, "grains'_slide_from_the_start_A": 0.03, "largest_change_in_a_distance_under_3.5_A_from_the_start_A": 0.03, "guest's_Bader_charge_e": -0.96}, "notes_on_the_results": {"doubts": ["In r²SCAN and PBEsol and LAK and PBEsol+SOC this cell or the clean one lacks the second, refined self-consistent run, so their difference is less sure."]}}, {"guests_per_nm2": 3.62, "guests'_spacing_along_their_rows_and_between_those_A": [4.7, 5.9], "doubts": ["Some of these results are doubtful; see the notes after them."], "results": {"r²SCAN": {"specific_resistance_fOhm_m2": 0.694, "conductance_per_fOhm_m2": 0.8383, "perfect_crystal's_ballistic_conductance_per_fOhm_m2": 2.0, "percent_of_channels_reflected": 58.2, "program's_estimate_of_the_k_sum's_error_in_the_conductance_percent": 0.8}, "PBEsol": {"specific_resistance_fOhm_m2": 0.669, "conductance_per_fOhm_m2": 0.8586, "perfect_crystal's_ballistic_conductance_per_fOhm_m2": 2.02, "percent_of_channels_reflected": 57.4, "program's_estimate_of_the_k_sum's_error_in_the_conductance_percent": 0.8}, "LAK": {"specific_resistance_fOhm_m2": 0.739, "conductance_per_fOhm_m2": 0.8033, "perfect_crystal's_ballistic_conductance_per_fOhm_m2": 1.98, "percent_of_channels_reflected": 59.3, "program's_estimate_of_the_k_sum's_error_in_the_conductance_percent": 0.8}, "PBEsol+SOC": {"specific_resistance_fOhm_m2": 0.703, "conductance_per_fOhm_m2": 0.8155, "perfect_crystal's_ballistic_conductance_per_fOhm_m2": 1.91, "percent_of_channels_reflected": 57.3, "program's_estimate_of_the_k_sum's_error_in_the_conductance_percent": 0.8}}, "clean_boundary's_specific_resistance_fOhm_m2": {"r²SCAN": 0.755, "PBEsol": 0.724, "LAK": 0.816, "PBEsol+SOC": 0.743}, "added_resistance_fOhm_m2": {"r²SCAN": -0.061, "PBEsol": -0.055, "LAK": -0.078, "PBEsol+SOC": -0.04}, "added_as_percent_of_the_clean": {"r²SCAN": -8, "PBEsol": -8, "LAK": -10, "PBEsol+SOC": -5}, "agreement": "All 4 methods with a value have it lower the resistance, by 5% to 10%.", "in_r²SCAN": {"guest's_neighbours_within_1.25_times_its_shortest_bonds_A": {"Ir": [2.01, 2.04, 2.05, 2.07, 2.11]}, "widening_over_the_clean_boundary_A": 0.24, "grains'_slide_from_the_start_A": 0.19, "largest_change_in_a_distance_under_3.5_A_from_the_start_A": 0.21, "guest's_Bader_charge_e": -0.95}, "notes_on_the_results": {"doubts": ["In r²SCAN and PBEsol and LAK and PBEsol+SOC this cell or the clean one lacks the second, refined self-consistent run, so their difference is less sure."]}}], "the_boundary": {"about": "In r²SCAN, for the clean boundary in the periodic bicrystal. A bond joins atoms within 3.28 Å. An atom is disturbed if its neighbours lie, as a root mean square, over a tenth of the shortest bond from their places in either grain.", "lattice_constants_A": [3.845, 3.845, 3.845], "energy_J_m2": 1.521, "excess_volume_A3_per_A2": 0.28, "repeat's_area_A2": 27.7, "the_boundary's_plane_is": "a glide plane", "disturbed_atoms_per_nm2": 36.2, "net_bonds_missing_per_nm2": 28.9, "shortest_distances_A": {"bicrystal": {"Ir–Ir": 2.52}, "bulk": {"Ir–Ir": 2.72}}}, "structure_at_3.62_guests_per_nm2": {"guest's_place_among_the_atoms_between_counted_from_0": 18, "repeat_in_the_plane_A": [[4.4398, 4.1531, 0.0], [-2.2199, 4.1531, 0.0]], "lower_crystal": {"fills_the_heights_below_A": 3.225, "vectors_A": [[-2.2199, 4.1531, 0.0], [-4.4398, -4.1531, 0.0], [0.0, -2.6698, 0.5138]], "atoms_A": [["Ir", -0.553, 5.49, 6.051]]}, "atoms_between_A": [["Ir", 1.665, 2.234, 3.478], ["Ir", -0.564, 3.712, 4.003], ["Ir", -0.556, 1.046, 4.511], ["Ir", 1.66, 6.677, 5.025], ["Ir", 1.661, 4.015, 5.531], ["Ir", -0.558, 5.498, 6.049], ["Ir", -0.55, 2.824, 6.579], ["Ir", 3.877, 4.3, 7.066], ["Ir", 1.66, 5.788, 7.594], ["Ir", 1.675, 3.119, 8.118], ["Ir", -0.573, 4.591, 8.61], ["Ir", -0.543, 1.931, 9.123], ["Ir", 1.666, 7.561, 9.65], ["Ir", 1.676, 4.888, 10.168], ["Ir", 1.712, 2.297, 10.69], ["Ir", -0.542, 3.638, 11.163], ["Ir", 3.687, 5.098, 11.827], ["Ir", 1.683, 6.689, 12.185], ["N", -0.918, 5.299, 12.284], ["Ir", 0.48, 2.69, 13.396], ["Ir", 0.411, 5.253, 13.85], ["Ir", 2.738, 3.917, 14.156], ["Ir", 2.666, 6.529, 14.771], ["Ir", 0.418, 0.878, 15.367], ["Ir", 0.421, 3.546, 15.852], ["Ir", 0.44, 6.232, 16.341], ["Ir", 2.646, 4.734, 16.843], ["Ir", 2.654, 7.412, 17.367], ["Ir", 0.425, 1.777, 17.906], ["Ir", 0.427, 4.449, 18.405], ["Ir", 2.658, 2.963, 18.892], ["Ir", 2.643, 5.628, 19.431], ["Ir", -1.799, 4.145, 19.941], ["Ir", 0.427, 2.665, 20.446], ["Ir", 0.427, 5.34, 20.974], ["Ir", 2.641, 3.852, 21.482], ["Ir", 2.649, 6.525, 21.996]], "upper_crystal": {"fills_the_heights_above_A": 22.252, "vectors_A": [[2.2199, -4.1531, 0.0], [4.4398, 4.1531, 0.0], [0.0, 2.6698, 0.5138]], "atoms_A": [["Ir", 2.65, 5.629, 19.426]]}}, "run_times": ["r²SCAN relaxation between two leads, in our DFT code (64 atoms): 19 s on one H200.", "r²SCAN relaxation of a bicrystal and its third vector, in our DFT code, 2 runs (144 to 145 atoms): 160 to 441 s each on 32 vCPUs (AMD EPYC 9755).", "r²SCAN relaxation between two leads, in our DFT code, 2 runs (65 to 193 atoms): 294 to 2,216 s each on 32 vCPUs (AMD EPYC 9755).", "r²SCAN transmission in our DFT code, in which at least one calculation stopped for want of memory: 927 s on 32 vCPUs (AMD EPYC).", "r²SCAN transmission in our DFT code (283 atoms): 507 s on one H100.", "PBEsol transmission in our DFT code, in which at least one calculation stopped for want of memory (283 atoms): 1,355 s on 32 vCPUs (AMD EPYC 9755).", "PBEsol transmission in our DFT code (283 atoms): 396 s on one H100.", "LAK transmission in our DFT code, in which at least one calculation stopped for want of memory: 738 s on 32 vCPUs (AMD EPYC 9755).", "LAK transmission in our DFT code (283 atoms): 505 s on one H100.", "transmission in our DFT code, with no result as it ran out of memory: 355 s on one H100.", "PBEsol+SOC transmission in our DFT code, in which at least one calculation stopped for want of memory: 4 s on 32 vCPUs (Intel Xeon).", "PBEsol+SOC transmission in our DFT code, 3 runs (94 to 283 atoms): 243 to 5,474 s each on one H100.", "r²SCAN transmission in our DFT code, 2 runs (94 to 95 atoms): 1,528 to 1,857 s each on 32 vCPUs (AMD EPYC 9755).", "PBEsol transmission in our DFT code, 2 runs (94 to 95 atoms): 1,467 to 1,640 s each on 32 vCPUs (AMD EPYC 9755, Intel Xeon).", "LAK transmission in our DFT code, 2 runs (94 to 95 atoms): 661 to 1,325 s each on 32 vCPUs (AMD EPYC, Intel Xeon).", "r²SCAN relaxation of a bicrystal and its third vector, in our DFT code, 2 runs (48 to 49 atoms): 71 to 210 s each on 16 vCPUs (AMD EPYC 9755, Intel Xeon 6975P-C)."]}